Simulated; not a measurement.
{"formula": "Ba2MoO5", "space_group": "P1", "property": "band gap under pressure", "method": {"name": "r²SCAN, from cells of slightly less and more volume with the shape and atoms relaxed, at 0 K", "program": "dft", "known_error": "In our tests of r²SCAN on nine mostly stiff crystals without moments, the gap's dE/d ln V was on average 1.0 eV from the measured one and its dE/dP 7 meV per GPa, though a soft crystal's error per GPa can be many times that."}, "notes": ["The remaining notes are on the crystal's structure and ground state.", "The gap in r²SCAN is typically 20 to 30% too narrow, by our tests."], "caution": "The crystal's structure or ground state is in some doubt; see the notes after the results.", "values": {"gap_slope_with_pressure_meV_per_GPa": -73.1, "gap_slope_with_log_volume_eV": 3.13, "least_direct_gap_slope_with_log_volume_eV": 3.49, "hydrostatic_bulk_modulus_GPa": 42.8}, "structure": {"cell": {"a": 4.436, "b": 11.704, "c": 11.982, "alpha": 90, "beta": 90.26, "gamma": 90.21}, "sites": [["Ba", "1a", 0, 0, 0], ["Ba", "1a", 0.0018, 0.0304, 0.3561], ["Ba", "1a", 0.0064, 0.53, 0.2794], ["Ba", "1a", 0.0198, 0.5007, 0.6353], ["Ba", "1a", 0.5083, 0.2306, 0.1346], ["Ba", "1a", 0.5209, 0.7013, 0.8562], ["Ba", "1a", 0.5223, 0.2012, 0.779], ["Ba", "1a", 0.5331, 0.7308, 0.5002], ["Mo", "1a", 0.1089, 0.929, 0.695], ["Mo", "1a", 0.4198, 0.8022, 0.1953], ["Mo", "1a", 0.4245, 0.3026, 0.4403], ["Mo", "1a", 0.9354, 0.4287, 0.9403], ["O", "1a", 0.0115, 0.8873, 0.5569], ["O", "1a", 0.0146, 0.8332, 0.8061], ["O", "1a", 0.0149, 0.1179, 0.1749], ["O", "1a", 0.021, 0.5733, 0.9057], ["O", "1a", 0.0226, 0.0733, 0.7291], ["O", "1a", 0.0281, 0.618, 0.4603], ["O", "1a", 0.0247, 0.8067, 0.1957], ["O", "1a", 0.0287, 0.3331, 0.8292], ["O", "1a", 0.0295, 0.3083, 0.4399], ["O", "1a", 0.0326, 0.3876, 0.0785], ["O", "1a", 0.504, 0.9239, 0.696], ["O", "1a", 0.5073, 0.1579, 0.4064], ["O", "1a", 0.5111, 0.1128, 0.9597], ["O", "1a", 0.508, 0.658, 0.2298], ["O", "1a", 0.5139, 0.8979, 0.3067], ["O", "1a", 0.5174, 0.3976, 0.3284], ["O", "1a", 0.5162, 0.8441, 0.0575], ["O", "1a", 0.5225, 0.6134, 0.6753], ["O", "1a", 0.5251, 0.3447, 0.578], ["O", "1a", 0.5402, 0.4228, 0.9394]], "relaxed_in": "r²SCAN", "starting_structure": "a calculated one from the Alexandria database"}, "ground_state": {"method": "r²SCAN", "program": "dft", "energy_above_hull_meV_per_atom": 77, "band_gap_eV": 2.59, "magnetic_order": "none"}, "notes_on_the_results": {"notes": ["With 2% less and more volume (steps of 0.02 in ln V), and the shape and atoms relaxed, the pressure changes by +0.91 and −0.80 GPa, which is a bulk modulus of 42.8 GPa. Each 1% of volume changes a by 0.35%, b by 0.28% and c by 0.37%, and the angles too.", "The r²SCAN gap changes by −60 meV when squeezed and by +65 meV when stretched, so dE/d ln V is 3.13 eV and dE/dP is −73.1 meV per GPa.", "The least direct gap changes by −70 meV when squeezed and by +70 meV when stretched, so its dE/d ln V is 3.49 eV and its dE/dP is −81.4 meV per GPa.", "The remaining notes are on the crystal's structure and ground state.", "The crystal lies 77 meV per atom above another structure of this formula, one built by analogy with a form of Ba₂IrO₅, in space group Pna2_1."]}, "run_times": {"this_property": ["r²SCAN relaxation in a fixed cell, 9 runs (32 atoms, 81 k-points): from 58 s (3 steps) to 3.9 min (7 steps) on 16 vCPUs (AMD EPYC), summing to 21 min.", "r²SCAN single point with band energies, 3 runs (32 atoms, 16 k-points, bands at 22 k-points): 19 s each on 16 vCPUs (AMD EPYC), summing to 57 s.", "Together these used 5.8 vCPU-hours."]}}